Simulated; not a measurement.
{"formula": "La3Ni2PtZn3", "space_group": "P-62m", "property": "relaxed structure and formation energy", "method": {"name": "r²SCAN", "program": "dft", "known_error": "On alloys and other crystals with few anions or none in our tests, it missed measured formation enthalpies by 0.05 eV per atom and volumes by 1.5% on average. Its competing phases and elements may have used any of our builds. Put on one zero, their energies agreed within 0.13 meV per atom in nine of ten, but about one magnetic run in fifty ended in another state."}, "notes": ["A learned potential took the relaxation's first steps, and DFT finished it. No distortion of lower symmetry was looked for, except any that an order of spins or orbitals brings, so the crystal may be unstable against one.", "The values with spin–orbit coupling rest on a further run, with no atom moved. All the others leave it out.", "The hull is built from a list of measured and predicted phases of these elements, in the same method. Most of those were relaxed by a learned potential and then loosely by DFT, which in a few left the potential's cell as it was.", "In our tests the cohesive energies of 22 transition metals missed by 0.4 eV per atom on average, and a compound carries its elements' errors in proportion.", "The states at the Fermi level are averaged over about 0.1 eV.", "Our list of phases has no other structure of this formula, so none was compared."], "structure": {"cell": {"a": 7.319, "c": 3.963}, "sites": [["La", "3f", 0.4201, 0, 0], ["Ni", "2d", "1/3", "2/3", 0.5], ["Pt", "1a", 0, 0, 0], ["Zn", "3g", 0.7627, 0, 0.5]], "relaxed_in": "r²SCAN", "before_relaxation": {"source": "a calculated one from the Open Quantum Materials Database", "space_group": "P-62m", "cell": {"a": 7.314, "c": 3.997}, "sites": [["La", "3f", 0.4204, 0, 0], ["Ni", "2d", "1/3", "2/3", 0.5], ["Pt", "1a", 0, 0, 0], ["Zn", "3g", 0.7606, 0, 0.5]]}}, "values": {"formation_energy_eV_per_atom": -0.531, "energy_above_hull_meV_per_atom": 54, "cohesive_energy_eV_per_atom": 4.0, "band_gap_eV": 0.0, "states_at_fermi_level_per_eV_per_atom": 0.71, "unenhanced_sommerfeld_coefficient_mJ_per_K2_per_mol_of_atoms": 1.68, "density_g_per_cm3": 8.36, "volume_Å3_per_atom": 20.43, "magnetic_order": "none", "formation_energy_with_spin_orbit_eV_per_atom": -0.527, "band_gap_with_spin_orbit_eV": 0.0, "states_at_fermi_level_with_spin_orbit_per_eV_per_atom": 0.71, "dimensions_of_bonding": 3, "is_polar": false, "nearest_neighbours_Å": {"Pt–Zn": 2.63, "Ni–Zn": 2.86, "La–Ni": 2.96}, "neighbours": {"La": "4 Ni at 2.96 Å, 1 Pt at 3.08 Å, 6 Zn (2 at 3.20 and 4 at 3.33 Å) and 4 La at 3.80 Å", "Ni": "3 Zn at 2.86 Å and 6 La at 2.96 Å", "Pt": "6 Zn at 2.63 Å and 3 La at 3.08 Å", "Zn": "2 Pt at 2.63 Å, 2 Ni at 2.86 Å, 2 Zn at 3.01 Å and 6 La (2 at 3.20 and 4 at 3.33 Å)"}, "shortest_distances_of_other_pairs_Å": {"Ni–Ni": 3.96, "Pt–Pt": 3.96}, "lowest_mixture_of_other_formulas": [{"formula": "LaNiZn2", "space_group": "Cmcm", "share_of_atoms": 0.593, "formation_energy_eV_per_atom": -0.406, "structure_is_by_analogy": true}, {"formula": "La4Pt3", "space_group": "R-3c", "share_of_atoms": 0.259, "formation_energy_eV_per_atom": -1.126, "structure_is_from": "Alexandria"}, {"formula": "LaNi2Zn", "space_group": "R-3m", "share_of_atoms": 0.148, "formation_energy_eV_per_atom": -0.358, "structure_is_from": "OQMD"}], "energy_above_that_mixture_meV_per_atom": 54}, "notes_on_the_results": {"notes": ["The formation energy is relative to double hcp La, ferromagnetic fcc Ni, fcc Pt and hcp Zn.", "No lower state came from starting with parallel spins."]}, "run_times": {"relaxation_and_ground_state": ["The learned potential PET-OMat, first guess at the structure, which DFT may not use (9 atoms): 11 s on 4 vCPUs (AMD EPYC).", "r²SCAN single point, 5 runs (9 atoms): from 9 s (225 k-points, light settings) to 27 s (637 k-points) on 4 vCPUs (AMD EPYC), summing to 93 s.", "r²SCAN relaxation (9 atoms, 250 k-points, 6 steps): 31 s on 4 vCPUs (AMD EPYC).", "r²SCAN single point with band energies (9 atoms, 270 k-points, bands at 128 k-points): 14 s on 16 vCPUs (AMD EPYC).", "r²SCAN single point with density of states (9 atoms, 128 k-points, 1,024-point k-mesh for the density of states): 26 s on 4 vCPUs (AMD EPYC).", "r²SCAN+SOC single point with density of states (9 atoms, 128 k-points, 1,024-point k-mesh for the density of states): 26 s on 16 vCPUs (AMD EPYC).", "Together these used 21 vCPU-minutes."]}}